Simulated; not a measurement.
{"formula": "Fr2CdSn", "space_group": "Cmcm", "property": "relaxed structure and formation energy", "method": {"name": "r²SCAN", "program": "dft", "known_error": "On alloys and other crystals with few anions or none in our tests, it missed measured formation enthalpies by 0.05 eV per atom and volumes by 1.5% on average."}, "notes": ["A learned potential took the relaxation's first steps, and DFT finished it. No distortion of lower symmetry was looked for, except any that an order of spins or orbitals brings, so the crystal may be unstable against one.", "The values with spin–orbit coupling rest on a further run, with no atom moved. All the others leave it out.", "The hull is built from a list of measured and predicted phases of these elements, in the same method. Most of those were relaxed by a learned potential and then loosely by DFT, which in a few left the potential's cell as it was.", "Rough estimates, from structures that learned potentials relaxed, put some other structures of this formula higher, and DFT didn't calculate them.", "Nearly all the compounds of Fr from which the hull is built are copies of like elements' compounds, so a missing competing phase is likelier than usual.", "Francium has no stable isotope, so this crystal is radioactive."], "caution": "Some of these results are doubtful; see the notes after them.", "structure": {"cell": {"a": 12.312, "b": 8.844, "c": 7.181}, "sites": [["Fr", "8g", 0.1685, 0.3497, 0.25], ["Cd", "4a", 0, 0, 0], ["Sn", "4c", 0, 0.7608, 0.25]], "relaxed_in": "r²SCAN", "before_relaxation": {"source": "a guess, made by putting other elements into another crystal's structure, with its cell estimated from like compounds, by learned potentials and a fit to DFT's volumes", "space_group": "Cmcm", "cell": {"a": 12.204, "b": 9.111, "c": 7.131}, "sites": [["Fr", "8g", 0.1679, 0.3511, 0.25], ["Cd", "4a", 0, 0, 0], ["Sn", "4c", 0, 0.7598, 0.25]]}}, "values": {"formation_energy_eV_per_atom": -0.249, "energy_above_hull_meV_per_atom": 0, "band_gap_eV": 0.42, "gap_is_direct": true, "least_direct_gap_eV": 0.42, "density_g_per_cm3": 5.75, "volume_Å3_per_atom": 48.87, "magnetic_order": "none", "formation_energy_with_spin_orbit_eV_per_atom": -0.255, "band_gap_with_spin_orbit_eV": 0.43, "least_direct_gap_with_spin_orbit_eV": 0.43, "dimensions_of_bonding": 3, "is_polar": false, "nearest_neighbours_Å": {"Cd–Sn": 2.77, "Fr–Cd": 4.13}, "neighbours": {"Fr": "4 Cd (2 at 4.13 and 2 at 4.65 Å), 7 Fr at 4.15 to 4.86 Å and 4 Sn (1 at 4.16, 1 at 4.19 and 2 at 4.26 Å)", "Cd": "2 Sn at 2.77 Å (180° apart), 2 Cd at 3.59 Å and 8 Fr (4 at 4.13 and 4 at 4.65 Å)", "Sn": "2 Cd at 2.77 Å (81° apart) and 8 Fr (2 at 4.16, 2 at 4.19 and 4 at 4.26 Å)"}, "lowest_mixture_of_other_formulas": [{"formula": "FrSn", "space_group": "P-43n", "share_of_atoms": 0.5, "formation_energy_eV_per_atom": -0.36, "structure_is_by_analogy": true}, {"formula": "Fr2Cd3", "space_group": "P-3m1", "share_of_atoms": 0.417, "formation_energy_eV_per_atom": -0.061, "structure_is_by_analogy": true}, {"formula": "Fr", "share_of_atoms": 0.083}], "energy_above_that_mixture_meV_per_atom": -44}, "notes_on_the_results": {"notes": ["With a gap as narrow as this crystal's, r²SCAN can put the wrong valley lowest, as it does in Ge.", "The formation energy is relative to bcc Fr (a calculated form, as the solid has never been made), hcp Cd and grey Sn.", "The relaxed crystal is itself among the listed phases, one built by analogy with a form of K₂CdSn.", "No moments survive from a start with parallel spins.", "The band gap is direct, at Γ.", "Spin–orbit coupling changes the gap by at most a third, and on average narrows the direct gaps by under a third of the least one, so the bands are taken not to be inverted by it.", "In r²SCAN, a gap as narrow as this crystal's is often half the real one, or less."]}, "run_times": {"relaxation_and_ground_state": ["The learned potential PET-MAD, first guess at the structure, which DFT may not use (8 atoms): 11 s on 4 vCPUs (AMD EPYC).", "r²SCAN single point, 3 runs (8 atoms): from 30 s (36 k-points) to 1.9 min (128 k-points) on 4 vCPUs (Intel Xeon), summing to 3.3 min.", "r²SCAN relaxation (8 atoms, 60 k-points, 9 steps): 3.8 min on 4 vCPUs (Intel Xeon).", "r²SCAN relaxation (8 atoms, 96 k-points, 2 steps): 23 s on 16 vCPUs (Intel Xeon).", "r²SCAN single point with band energies (8 atoms, 72 k-points, bands at 63 k-points): 13 s on 16 vCPUs (Intel Xeon).", "r²SCAN single point with band energies (8 atoms, 72 k-points, bands at 4 k-points): 27 s on 4 vCPUs (Intel Xeon).", "r²SCAN+SOC single point with band energies, 2 runs (8 atoms, 36 k-points): 48 s (bands at 9 k-points) and 4.0 min (with a search for the band edges over many further k-points) on 16 vCPUs.", "Together these used 2.0 vCPU-hours."]}}